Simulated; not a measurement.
{"formula": "BiN3S4Cl4", "space_group": "P-1", "property": "orbital make-up of the electronic states", "method": {"name": "r²SCAN+rVV10, with Löwdin's projections of the states", "program": "our DFT code", "known_error": "In our tests on 61 crystals, our DFT code and VASP agreed within 0.05 eV on a centre and 1 point on a share nine times in ten, but another choice of orbitals often changes a share by 10 to 60% of itself, and typically moves a centre by 0.1 eV, or by 0.3 for an early metal's d and 0.7 for a metal's p."}, "notes": ["Our DFT code projects the states on free atoms' orbitals, made orthogonal by Löwdin's method, and our own script averages over energy, so counts and shares are approximate.", "A shell's centre is the mean energy of the middle 80% of its filled states, over all its element's atoms, and its marks are the means around their 10% and 90% points. Its count includes its share of the bonds, so a formally empty shell has one too.", "What a shell has below the lowest energy that is counted, as in the 2s bands of N, O and F, is left out, so its count can be short.", "Energies are from the valence-band top, and states are counted down to −12 eV, or −17 for Bi 6s. A shell may have gaps between its marks, so its centre is a mean and needn't be a level. Weight in a distant band can pull a mark far out, and the centre too.", "The shares of the highest filled and the lowest empty state are means over any states that are degenerate with them. Those within 0.3 eV can differ, since a flatter band nearby can outweigh that state.", "The rest of the states lies in shells that aren't named, such as most elements' outer s, or in no orbital, as between the atoms.", "These states are calculated without spin–orbit coupling, which would split Bi 6p."], "caution": "The crystal's structure or ground state is in some doubt; see the notes after the results.", "values": {"filled_shells": {"Bi 6s": {"electrons_per_atom": 2.0, "centre_eV": -8.66, "lower_mark_eV": -13.0, "upper_mark_eV": -1.4}, "Bi 6p": {"electrons_per_atom": 1.5, "centre_eV": -2.9, "lower_mark_eV": -3.3, "upper_mark_eV": -2.2}, "N 2p": {"electrons_per_atom": 3.7, "centre_eV": -3.96, "lower_mark_eV": -9.2, "upper_mark_eV": -0.6}, "S 3p": {"electrons_per_atom": 3.1, "centre_eV": -4.12, "lower_mark_eV": -8.9, "upper_mark_eV": -0.6}, "Cl 3p": {"electrons_per_atom": 5.5, "centre_eV": -1.39, "lower_mark_eV": -3.1, "upper_mark_eV": -0.4}}, "shares_within_0.3_eV_of_the_valence_band_top_percent": {"Cl 3p": 75, "Bi 6s": 12, "S 3p": 5, "N 2p": 5, "Bi 6p": 1, "the rest": 2}, "shares_within_0.3_eV_of_the_conduction_band_bottom_percent": {"S 3p": 58, "N 2p": 37, "Cl 3p": 1, "the rest": 5}, "shares_of_the_highest_filled_state_percent": {"Cl 3p": 75, "Bi 6s": 12, "S 3p": 6, "N 2p": 4, "Bi 6p": 1, "the rest": 2}, "shares_of_the_lowest_empty_state_percent": {"S 3p": 57, "N 2p": 37, "Cl 3p": 1, "the rest": 5}}, "structure": {"cell": {"a": 7.429, "b": 9.281, "c": 9.211, "alpha": 67.52, "beta": 86.85, "gamma": 76.38}, "sites": [["Bi", "2i", 0.2447, 0.0386, 0.3819], ["N", "2i", 0.0522, 0.5745, 0.3254], ["N", "2i", 0.1081, 0.6921, 0.0176], ["N", "2i", 0.4142, 0.5677, 0.3139], ["S", "2i", 0.0274, 0.3549, 0.8492], ["S", "2i", 0.2438, 0.5334, 0.4139], ["S", "2i", 0.3045, 0.7121, 0.9594], ["S", "2i", 0.4985, 0.6325, 0.1482], ["Cl", "2i", 0.1178, 0.7825, 0.6155], ["Cl", "2i", 0.146, 0.9496, 0.1777], ["Cl", "2i", 0.3071, 0.3031, 0.1646], ["Cl", "2i", 0.4046, 0.1203, 0.6239]], "relaxed_in": "r²SCAN+rVV10", "starting_structure": "a measured one from the Crystallography Open Database"}, "ground_state": {"method": "r²SCAN+rVV10", "program": "our DFT code", "energy_above_hull_meV_per_atom": 232, "magnetic_order": "none"}, "notes_on_the_results": {"notes": ["The remaining notes are on the crystal's structure and ground state.", "Spin–orbit coupling narrows the gap in r²SCAN+rVV10 little, if at all. In our tests on such compounds of Pb, Bi or Po, that gap was typically 20 to 30% narrower than HSE06's, which may itself be too wide."]}, "run_times": {"this_property": ["Our DFT code, r²SCAN+rVV10 single point with density of states (24 atoms, 36 k-points, 392-point k-mesh for the density of states): 2.4 min on 16 vCPUs (AMD EPYC)."]}}